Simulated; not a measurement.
{"material": "amorphous N₅₅Si₄₅ at 2.986 g/cm³", "family": "covalent amorphous films", "design": {"base": "Si", "second": "N", "second_percent": 55, "third": null, "third_percent": 0, "fourth": null, "fourth_percent": 0, "packing": 99}, "nominal_atomic_percent": {"N": 55.0, "Si": 45.0}, "method": "One cell of this glass, which learned potentials quenched from the melt and DFT then relaxed. One cell's values scatter about the glass's. Springs hindered gas molecules from forming while it was hot, and where there is Si they also hinder any O from bonding to C or H. The density is an input. So fast a quench leaves far more dangling bonds than a real film has, and the composition may really crystallise or unmix. VASP then calculated the cells in r²SCAN+rVV10 at one k-point, without spin. A cell counts as relaxed if no force is over 0.15 eV/Å. A learned potential proposes how the ions follow a strain or a field, and directions in which it slides are pinned. That can leave one cell's modulus a fifth too high. The moduli are Voigt's averages, an upper bound. Neighbours are counted within 0.4 Å of the sum of their covalent radii but not across four-membered rings, and their means are over the atoms other than hydrogen. The mean bond length averages each kind of bond's median, and leaves out bonds to hydrogen. The formation energy is from the elements' crystals and molecules, whose runs had their own cutoff and k-meshes, with no correction. The electrons' responses are plain r²SCAN's. The spectrum is of independent electrons on a finer mesh, with the empty bands raised by HSE06's shift. The index is at 633 nm, from ε∞ in a finite field, with that spectrum's dispersion. A defect's absorption can pull a cell's index below √ε∞.", "check_against_measurements": {"summary": "Against measurements on deposited films, at their measured densities, this method's mean error, and its root-mean-square error in a change, were: Young's modulus 15% high and 31% (9 cases, and 4 with no value); index 31% high and 76% (10 cases, and 7 with no value); dielectric constant κ 4% low and 23% (13 cases, and 1 with no value). Over amorphous materials of all sorts, they were 1% high and 2% for 50 bond lengths, and 1% high and 13% for 53 coordination numbers. The index did no better than predicting no change. No formation energy or thermal conductivity was compared.", "properties": {"Young's modulus": {"bar": "missed, with an error in a change of 31%, against a bar of 22% and 143% for predicting no change", "least_change_taken_as_resolved": "37%"}, "dielectric constant κ": {"bar": "missed, with an error in a change of 23%, against a bar of 15% and 40% for predicting no change", "least_change_taken_as_resolved": "27%"}, "mean bond length": {"bar": "missed, with an error in a change of 2.7% among films, against a bar of 2% and 22% for predicting no change", "least_change_taken_as_resolved": "4%"}, "mean coordination number": {"bar": "missed, with an error in a change of 13% (15% among films), against a bar of 10% and 69% for predicting no change", "least_change_taken_as_resolved": "17%"}}, "failed": {"refractive index": "an error in a change of 76%, against a bar of 3.5% and 18% for predicting no change"}}, "atoms_in_the_cell": {"N": 54, "Si": 44}, "density_g_per_cm3": 2.986, "youngs_modulus_gpa": 271.414, "mean_coordination": 3.449, "mean_bond_length_angstrom": 1.776, "formation_energy_ev_per_atom": -1.03, "pressure_gpa": -5.58, "static_dielectric_constant": 8.687, "refractive_index": 2.184, "bulk_modulus_gpa": 162.974, "shear_modulus_gpa": 111.014, "electronic_dielectric_constant": 4.489, "hse06_gap_between_levels_at_gamma_ev": 2.583, "failures": [], "structure_from_the_learned_potential": {"cubic_cell_side_angstrom": 10.347, "positions_angstrom": {"N": [[1.777, 2.345, 0.298], [1.892, 5.372, 3.888], [1.46, 9.866, 9.362], [6.435, 2.552, 5.751], [6.983, 5.194, 6.275], [1.437, 7.589, 5.298], [4.489, 3.771, 7.043], [3.796, 8.415, 10.091], [4.557, 2.618, 1.11], [8.671, 3.252, 7.08], [8.676, 6.097, 0.687], [9.863, 6.711, 3.285], [3.091, 8.939, 7.293], [9.923, 5.57, 6.007], [9.947, 3.528, 1.974], [8.927, 3.684, 9.859], [8.394, 4.293, 4.084], [1.19, 5.307, 0.819], [7.7, 0.452, 7.022], [3.963, 1.957, 4.474], [6.951, 8.044, 6.513], [2.499, 1.257, 6.636], [6.181, 4.661, 0.081], [2.921, 9.891, 4.494], [0.879, 7.33, 8.054], [6.232, 0.913, 3.348], [3.456, 4.687, 9.504], [0.585, 4.623, 8.492], [8.203, 9.528, 4.722], [2.988, 5.949, 6.734], [2.156, 7.791, 2.375], [6.724, 5.816, 2.594], [10.148, 0.797, 0.79], [5.07, 8.548, 2.174], [5.188, 0.075, 6.031], [7.302, 2.72, 1.57], [9.283, 8.759, 9.739], [6.027, 0.329, 0.661], [3.944, 5.405, 1.855], [8.971, 1.404, 3.288], [3.214, 0.254, 1.782], [10.323, 9.723, 7.131], [10.16, 1.174, 5.552], [7.958, 9.429, 1.958], [1.387, 1.714, 3.177], [0.274, 1.818, 8.346], [6.68, 7.616, 0.115], [8.481, 6.486, 8.26], [3.881, 0.791, 9.367], [6.665, 2.098, 8.933], [0.457, 9.483, 3.524], [4.69, 4.777, 4.579], [5.837, 9.444, 8.581], [5.374, 6.502, 8.239]], "Si": [[7.284, 3.234, 10.214], [7.28, 8.01, 4.791], [0.807, 1.07, 9.77], [0.527, 6.231, 4.646], [5.3, 7.909, 9.283], [6.954, 5.939, 0.943], [8.538, 3.024, 2.824], [3.186, 2.761, 5.945], [9.42, 9.557, 0.95], [0.125, 8.172, 2.411], [0.6, 2.136, 1.688], [0.802, 0.949, 6.927], [3.527, 8.839, 1.47], [1.86, 8.669, 4.069], [8.54, 4.451, 5.808], [3.108, 9.6, 8.958], [5.684, 4.125, 5.845], [0.125, 0.819, 3.937], [7.818, 0.146, 3.354], [8.159, 6.085, 3.646], [2.276, 5.879, 2.228], [10.146, 6.035, 7.7], [5.114, 7.995, 3.877], [6.924, 6.526, 7.33], [0.245, 8.868, 8.565], [5.959, 1.68, 1.785], [3.471, 10.19, 6.124], [4.529, 4.332, 0.569], [5.057, 5.797, 3.243], [4.081, 5.224, 7.909], [9.783, 4.733, 0.753], [3.008, 4.925, 5.191], [2.936, 0.94, 3.434], [8.416, 7.291, 9.779], [3.368, 1.497, 0.535], [6.421, 9.102, 1.274], [2.182, 7.476, 6.856], [9.035, 10.266, 6.096], [1.786, 4.519, 9.771], [5.651, 0.67, 9.385], [9.764, 3.301, 8.409], [5.529, 1.356, 4.876], [6.413, 9.619, 6.979], [7.326, 2.119, 7.23]]}}, "structure_relaxed_by_dft": {"cubic_cell_side_angstrom": 10.347, "positions_angstrom": {"N": [[1.797, 2.119, 0.4], [1.979, 5.473, 3.905], [1.438, 9.841, 9.367], [6.419, 2.551, 5.762], [6.987, 5.174, 6.271], [1.416, 7.646, 5.314], [4.449, 3.77, 7.051], [3.823, 8.424, 10.143], [4.555, 2.601, 1.108], [8.681, 3.213, 7.007], [8.693, 5.957, 0.573], [9.901, 6.755, 3.27], [3.077, 8.956, 7.328], [9.875, 5.618, 5.905], [9.936, 3.46, 1.886], [8.785, 3.551, 9.721], [8.428, 4.268, 4.039], [1.549, 5.993, 0.861], [7.68, 0.424, 6.985], [3.96, 2.005, 4.501], [6.892, 8.024, 6.476], [2.501, 1.311, 6.707], [6.127, 4.61, 0.044], [2.801, 10.039, 4.609], [0.854, 7.352, 8.004], [6.234, 0.892, 3.364], [3.31, 4.686, 9.544], [0.519, 4.727, 8.322], [8.207, 9.477, 4.718], [2.983, 5.962, 6.741], [2.275, 7.93, 2.5], [6.837, 5.775, 2.549], [10.084, 0.746, 0.773], [5.123, 8.505, 2.201], [5.164, 0.115, 6.074], [7.287, 2.689, 1.541], [9.285, 8.691, 9.753], [6.055, 0.282, 0.67], [4.093, 5.431, 1.919], [8.961, 1.376, 3.291], [3.313, 0.26, 1.88], [10.288, 9.75, 7.177], [10.169, 1.146, 5.557], [7.987, 9.376, 1.969], [1.369, 1.717, 3.188], [0.293, 1.845, 8.37], [6.703, 7.571, 0.106], [8.452, 6.531, 8.183], [3.876, 0.741, 9.412], [6.591, 2.033, 8.891], [0.468, 9.48, 3.504], [4.737, 4.8, 4.606], [5.833, 9.402, 8.578], [5.346, 6.476, 8.249]], "Si": [[7.194, 3.174, 10.156], [7.247, 7.965, 4.76], [0.805, 1.049, 9.791], [0.56, 6.272, 4.618], [5.297, 7.877, 9.305], [6.982, 5.846, 0.888], [8.544, 2.993, 2.775], [3.194, 2.789, 5.992], [9.443, 9.503, 0.955], [0.245, 8.141, 2.379], [0.6, 2.074, 1.68], [0.791, 0.966, 6.959], [3.595, 8.875, 1.543], [1.909, 8.733, 4.116], [8.538, 4.433, 5.764], [3.091, 9.573, 9.007], [5.679, 4.12, 5.874], [0.127, 0.794, 3.939], [7.823, 0.108, 3.355], [8.243, 6.065, 3.594], [2.456, 6.055, 2.24], [10.1, 6.075, 7.596], [5.033, 7.985, 3.962], [6.889, 6.518, 7.316], [0.232, 8.85, 8.577], [5.948, 1.65, 1.781], [3.453, 10.232, 6.185], [4.457, 4.347, 0.563], [5.2, 5.823, 3.262], [3.992, 5.193, 7.984], [9.78, 4.481, 0.498], [3.058, 4.968, 5.196], [2.921, 0.987, 3.478], [8.427, 7.214, 9.755], [3.371, 1.457, 0.578], [6.447, 9.045, 1.291], [2.18, 7.493, 6.851], [9.032, 10.242, 6.09], [1.492, 4.879, 9.938], [5.632, 0.608, 9.396], [9.779, 3.339, 8.343], [5.516, 1.363, 4.882], [6.384, 9.599, 6.971], [7.324, 2.093, 7.216]]}}, "run_times": ["melt and quenches on learned NEPs in LAMMPS, and an anneal on PET-MAD-S 1.6, 6 runs (98 to 102 atoms): 5,538 to 5,857 s each on 4 vCPUs (AMD EPYC).", "r²SCAN+rVV10 relaxation in VASP, 6 runs (98 to 102 atoms): 593 to 1,801 s each on 16 vCPUs (AMD EPYC, Intel Xeon).", "r²SCAN response to a field in VASP, 4 runs (98 to 102 atoms): 484 to 948 s each on 16 vCPUs (AMD EPYC, Intel Xeon).", "r²SCAN+rVV10 force constants in VASP, 4 runs (98 to 102 atoms): 417 to 760 s each on 16 vCPUs (AMD EPYC, Intel Xeon).", "r²SCAN+rVV10 elastic constants in VASP, 6 runs (98 to 102 atoms): 549 to 1,210 s each on 16 vCPUs (AMD EPYC, Intel Xeon).", "HSE06 levels in VASP, 4 runs (98 to 102 atoms): 68 to 138 s each on 16 vCPUs (AMD EPYC, Intel Xeon).", "r²SCAN optical spectrum in VASP, 4 runs (98 to 102 atoms): 280 to 615 s each on 16 vCPUs (AMD EPYC, Intel Xeon)."]}